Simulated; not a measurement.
{"formula": "Mo8Ru", "space_group": "I4/mmm", "property": "relaxed structure and formation energy", "method": {"name": "r²SCAN", "program": "dft", "known_error": "On alloys and other crystals with few anions or none in our tests, it missed measured formation enthalpies by 0.05 eV per atom and volumes by 1.5% on average. Its competing phases and elements may have used any of our builds. Put on one zero, their energies agreed within 0.13 meV per atom in nine of ten, but about one magnetic run in fifty ended in another state."}, "notes": ["A learned potential took the relaxation's first steps, and DFT finished it. No distortion of lower symmetry was looked for, except any that an order of spins or orbitals brings, so the crystal may be unstable against one.", "The hull is built from a list of measured and predicted phases of these elements, in the same method. Most of those were relaxed by a learned potential and then loosely by DFT, which in a few left the potential's cell as it was.", "In our tests the cohesive energies of 22 transition metals missed by 0.4 eV per atom on average, and a compound carries its elements' errors in proportion.", "The states at the Fermi level are averaged over about 0.1 eV.", "A label such as Mo1 counts that element's sites, in the structure's order.", "The formation energy is relative to bcc Mo and hcp Ru.", "Our list of phases has no other structure of this formula, so none was compared."], "structure": {"cell": {"a": 9.41, "c": 3.138}, "sites": [["Mo", "8h", 0.3318, 0.3318, 0], ["Mo", "8i", 0.3313, 0, 0], ["Ru", "2a", 0, 0, 0]], "relaxed_in": "r²SCAN", "before_relaxation": {"source": "a calculated one from the Alexandria database", "space_group": "I4/mmm", "cell": {"a": 9.454, "c": 3.158}, "sites": [["Mo", "8h", 0.3319, 0.3319, 0], ["Mo", "8i", 0.3312, 0, 0], ["Ru", "2a", 0, 0, 0]]}}, "values": {"formation_energy_eV_per_atom": 0.074, "energy_above_hull_meV_per_atom": 82, "cohesive_energy_eV_per_atom": 5.63, "band_gap_eV": 0.0, "states_at_fermi_level_per_eV_per_atom": 0.82, "unenhanced_sommerfeld_coefficient_mJ_per_K2_per_mol_of_atoms": 1.94, "density_g_per_cm3": 10.38, "volume_Å3_per_atom": 15.44, "magnetic_order": "none", "dimensions_of_bonding": 3, "is_polar": false, "nearest_neighbours_Å": {"Mo–Mo": 2.68, "Mo–Ru": 2.73}, "neighbours": {"Mo1": "12 Mo (6 at 2.68 to 2.71 and 6 at 3.12 to 3.17 Å) and 2 Ru at 2.73 Å", "Mo2": "13 Mo (8 at 2.71 to 2.74 and 5 at 3.12 to 3.17 Å) and 1 Ru at 3.12 Å", "Ru": "12 Mo (8 at 2.73 and 4 at 3.12 Å) and 2 Ru at 3.14 Å"}, "lowest_mixture_of_other_formulas": [{"formula": "Mo", "share_of_atoms": 0.852}, {"formula": "MoRu3", "space_group": "P6_3/mmc", "share_of_atoms": 0.148, "formation_energy_eV_per_atom": -0.05, "structure_is_from": "the Materials Project"}], "energy_above_that_mixture_meV_per_atom": 82}, "notes_on_the_results": {"notes": ["No lower state came from starting with parallel or opposed spins."]}, "run_times": {"relaxation_and_ground_state": ["The learned potential PET-MAD, first guess at the structure, which DFT may not use (9 atoms): 12 s on 4 vCPUs (Intel Xeon).", "r²SCAN single point, 9 runs: from 8 s (9 atoms, 375 k-points, spin-polarised, light settings) to 87 s (18 atoms, 160 k-points, spin-polarised, light settings) on 4 vCPUs, summing to 3.8 min.", "r²SCAN single point (18 atoms, 160 k-points, spin-polarised, light settings): 14 s on 16 vCPUs (AMD EPYC).", "r²SCAN relaxation (9 atoms, 375 k-points, 7 steps): 28 s on 4 vCPUs (Intel Xeon Platinum 8488C).", "r²SCAN single point with band energies (9 atoms, 375 k-points, bands at 159 k-points): 21 s on 4 vCPUs (Intel Xeon 6975P-C).", "Together these used 23 vCPU-minutes."]}}